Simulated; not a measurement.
{"formula": "Mn2CoSn3", "space_group": "Cmmm", "property": "surface energy and work function", "of": {"face": "(0 1 0)", "terminations": ["Sn, with 2 Mn at 0.78 Å beneath it as cut", "CoSn, with Sn at 1.53 Å beneath it as cut"]}, "method": {"name": "r²SCAN on a slab", "program": "dft", "known_error": "In our r²SCAN tests on four faces of Fe and Ni, work functions were 0.25 to 1.0 eV too low, and Fe's mean surface energy matched measurement; other magnets' are untested."}, "notes": ["The slab was started in the crystal's magnetic order, and no other was tried at the face.", "The surface stress is rough: in our test on one face of a metal, it went from 0.8 to 1.9 N/m with the mesh and the thickness.", "The moments are sizes, for each element's outermost atoms, however deep those lie. Each is within a sphere whose radius is about 0.4 of its atom's shortest bond, so a change in that bond at the face changes the value by that alone.", "The cut breaks 8.0 Co–Sn (2.73 Å), 8.0 Mn–Co (2.69 Å), 8.0 Mn–Sn (2.69 Å) and 4.0 Sn–Sn (3.06 Å) bonds per nm², for the two new faces together.", "The slab's two sides differ, so its energy and stress are their means, and any pair of numbers is in the order of the terminations.", "The slab is bare and stoichiometric. A learned potential (PET-OMat) chose its cut and starting positions, from which r²SCAN relaxed it, with its middle held. A reconstruction may have been missed, and no other thickness was tried.", "The values leave out spin–orbit coupling.", "The remaining notes are on the crystal's structure and ground state.", "r²SCAN puts the magnetic metals Cr, Fe and Co too low in energy beside many of their compounds, so one that has been made can seem unstable, most of all where that element is among its competing phases. r²SCAN puts grey tin, the reference for Sn, about 0.1 eV per atom too far below white tin, the metal (against the real difference in Mehl et al., arXiv:2010.07168). So a metal's formation energy can be about 0.1 eV too high for each Sn atom, as our fit to measured intermetallics also finds, with a wide scatter. That changes its energy above the hull only where elemental Sn is a competing phase.", "r²SCAN can give a metal moments that are too large, or that the real one lacks, and can choose the wrong order.", "r²SCAN's large moments on Mn made several metals' volumes over 5% too large in our tests."], "values": {"mean_surface_energy_J_per_m2": 1.0, "work_function_eV": [4.23, 4.41], "mean_tensile_surface_stress_averaged_over_directions_N_per_m": 0.4, "outer_atoms_move_out_from_slab_middle_A": [{"Sn": 0.05}, {"Sn": 0.1, "Co": -0.2}], "moment_within_spheres_of_topmost_atoms_μB": [{"Mn": 3.77, "Co": 1.68}, {"Mn": 3.46, "Co": 1.82}], "their_moment_within_spheres_in_the_crystal_μB": [{"Mn": 3.46, "Co": 1.65}, {"Mn": 3.46, "Co": 1.65}]}, "structure": {"cell": {"a": 5.53, "b": 9.229, "c": 4.528}, "sites": [["Mn", "4e", 0.25, 0.25, 0], ["Co", "2a", 0, 0, 0], ["Sn", "2b", 0.5, 0, 0], ["Sn", "4j", 0, 0.1659, 0.5]], "relaxed_in": "r²SCAN", "starting_structure": "a calculated one from the Open Quantum Materials Database", "slab": {"atoms": 18, "thickness_A": 13.8, "surface_cell": {"a": 4.53, "b": 5.53, "gamma": 90.0}}}, "ground_state": {"method": "r²SCAN", "program": "dft", "energy_above_hull_meV_per_atom": 78, "magnetic_order": "ferromagnetic"}, "notes_on_the_results": {"notes": ["Another cut of this face gives 0.99 J/m²."]}, "run_times": {"this_property": ["The learned potential PET-OMat, first guess at the structure, which DFT may not use (6 atoms): 7 s on 4 vCPUs (AMD EPYC).", "The learned potential PET-OMat, screening and relaxations of candidate slabs, 3 runs (at most 96 atoms): from 32 s (1 face) to 2.6 min (12 faces) on 16 vCPUs (AMD EPYC), summing to 3.8 min.", "r²SCAN relaxation in a fixed cell, 5 runs (spin-polarised, cell with vacuum): from 53 s (18 atoms, 49 k-points, 4 steps) to 4.1 min (36 atoms, 28 k-points, 5 steps) on 16 vCPUs (Intel Xeon), summing to 9.1 min.", "r²SCAN relaxation in a fixed cell (36 atoms, 28 k-points, spin-polarised, cell with vacuum, 5 steps): 6 s on one H100 GPU.", "r²SCAN single point, 5 runs (spin-polarised): from 53 s (6 atoms, 1,815 k-points) to 15 min (12 atoms, 900 k-points) on 4 vCPUs, summing to 35 min.", "r²SCAN single point, 7 runs (spin-polarised): from 29 s (12 atoms, 900 k-points) to 3.6 min (18 atoms, 132 k-points, cell with vacuum) on 16 vCPUs, summing to 13 min.", "Together these used 9.2 vCPU-hours and 6 s of an H100.", "These runs were for 6 cuts of its faces together."]}}